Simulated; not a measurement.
{"material": "Cmcm YSi(010) on Imm2 Cu₂GeTe₃(010)", "family": "joints between two conductors", "design": {"substrate": "Cu2GeTe3", "film": "YSi", "fit": 1}, "method": "One abrupt interface between two stoichiometric slabs in vacuum, at 0 K, with the film strained to the substrate. Indices are on the axes of each space group's standard setting. Each crystal was relaxed beforehand in r²SCAN+rVV10 in VASP. The learned potential PET-MAD ranked its faces and endings, and with D3 chose the arrangement, and but for magnetic metals and some other magnets set the film's thinning and inner displacements and each slab's far face, which DFT holds as they are. r²SCAN+rVV10 in our DFT code (PAW, 480 eV, dipole correction) relaxed up to 6 Å on each side of the interface, and the same atoms of each slab alone, for up to three pairs of endings. The values are those of the pair with the highest work of separation less the cost of its two cuts, which is the potential's less what the bare slabs gain in DFT.", "check_against_measurements": {"summary": "The works were compared with published values for 30 pairs. The 6 pairs of solid elements, whose values rest on estimated surface energies, were 0.27 J/m² off (root mean square), but the 24 of a metal on a carbide, nitride or boride, mostly measured as liquid drops and then raised by 28% (the median by which the solid metals' calculated surface energies exceed their liquids' measured surface tensions), were 1.3 J/m² too high on average, and their differences hardly beat predicting none (1.15 against 1.26 J/m²). The work functions of 41 faces, nearly all of elements, were 0.31 eV off, and 0.11 eV too low on average. Works between other compounds, and the distance, are unchecked. About a fifth of the library was added after this comparison: most of its magnets, ordered alloys and semimetals, every crystal of over 24 atoms, and those with Pr, Nd or a noble gas.", "properties": {"work of separation": {"bar": "missed, with an error in a change of 1.18 J/m², against a bar of 0.45 and 1.44 for predicting no change", "least_change_taken_as_resolved": "1.45 J/m²"}, "contact potential": {"bar": "missed, with an error in a change of 0.41 eV, against a bar of 0.30 and 0.82 for predicting no change", "least_change_taken_as_resolved": "0.45 eV"}}}, "warnings": ["Nothing tests how far the two crystals would react in time, or whether this interface could be grown. Other faces, endings or oxygen contents can give very different values."], "caution": "Some of these results are doubtful; see the notes after them.", "substrate": {"formula": "Cu2GeTe3", "space_group": "Imm2", "lattice_lengths_A": [4.28, 12.592, 5.886], "face": "(010)", "cells_in_the_ending": 1, "outer_planes_before_relaxing": "CuTe, GeTe at 2.2 Å", "on_the_relaxed_bare_face": "each element's outermost atom lies at a depth of 0.0 Å for Te, 0.7 Å for Cu and 2.3 Å for Ge", "bare_work_function_eV": 4.64}, "film": {"formula": "YSi", "space_group": "Cmcm", "lattice_lengths_A": [4.276, 10.526, 3.837], "face": "(010)", "cells_in_the_ending": 1, "outer_planes_before_relaxing": "Y, Si at 0.7 Å, Si at 2.3 Å, Y at 3.0 Å", "on_the_relaxed_bare_face": "each element's outermost atom lies at a depth of 0.0 Å for Y and 0.6 Å for Si", "note": "The lattice lengths are the unstrained crystal's, and the bare levels the strained film's.", "bare_work_function_eV": 2.49}, "fit": "3 cells of YSi(010) on 2 of Cu₂GeTe₃(010), with [100] along [100], in 50.4 Å² and 60 atoms; the film is strained by +2.3% and +0.1% in the plane and −0.2% along its normal", "values": {"work_of_separation_J_per_m2": 1.39, "shortest_distance_across_A": 2.24, "contact_potential_eV": -2.15}, "standard_errors": {}, "definitions": {"work_of_separation_J_per_m2": "The energy to part the interface into two relaxed slabs, with the film still strained.", "shortest_distance_across_A": "The shortest distance between an atom of the substrate and one of the film.", "contact_potential_eV": "The film's work function less the substrate's, on the bare faces that join."}, "search": ["the learned potential PET-MAD, with D3's dispersion, relaxed 32 placings, and has a work of separation of 1.53 J/m² for this one", "Cu₂GeTe₃ ends, before relaxing and in one cell of its face, in CuTe, GeTe at 2.2 Å", "YSi ends, before relaxing and in one cell of its face, in Y, Si at 0.7 Å, Si at 2.3 Å, Y at 3.0 Å"], "other_endings": [], "bonding": "shortest distance across 2.24 Å (Si–Cu, the film's atom first); contacts within 1.17 times their covalent radii and 0.7 Å of both atoms' shortest: Si–Cu 2.0 per nm² at 2.24 Å, Y–Te 7.9 per nm² at 3.07–3.28 Å, Y–Cu 4.0 per nm² at 3.66 Å", "structure": {"cell_A": [[4.28, 0.0, 0.0], [0.0, 11.772, 0.0], [0.0, 0.0, 40.32]], "symbols": "Te Cu Ge Te Cu Te Te Cu Ge Te Cu Te Te Cu Ge Te Cu Te Te Cu Ge Te Cu Te Y Si Si Y Y Si Si Y Y Si Si Y Y Si Si Y Y Si Si Y Y Si Si Y Y Si Si Y Y Si Si Y Y Si Si Y", "substrate_atoms": 24, "positions_from_the_learned_potential_A": [[2.13, 4.37, 6.8], [4.27, 11.37, 7.48], [2.14, 3.13, 9.06], [4.28, 1.5, 9.1], [0.0, 0.02, 11.18], [2.14, 4.54, 11.26], [0.0, 1.7, 13.09], [2.14, 3.01, 13.3], [0.0, 0.12, 15.1], [2.13, 4.29, 15.5], [2.13, 2.56, 17.31], [4.27, 1.2, 17.62], [2.13, 10.25, 6.8], [4.27, 5.49, 7.48], [2.14, 9.02, 9.06], [4.28, 7.38, 9.1], [0.0, 5.9, 11.18], [2.14, 10.42, 11.26], [4.28, 7.29, 13.37], [2.14, 8.7, 13.19], [4.27, 6.03, 15.79], [2.14, 10.33, 15.17], [2.15, 8.95, 18.89], [0.01, 8.85, 17.62], [0.01, 1.18, 33.52], [2.14, 10.99, 32.93], [2.14, 1.18, 31.36], [0.01, 10.99, 30.66], [2.14, 1.17, 28.36], [0.0, 10.98, 27.69], [0.01, 1.17, 26.09], [2.14, 10.99, 25.42], [0.01, 1.2, 23.09], [2.15, 11.03, 22.48], [2.15, 1.18, 20.9], [0.01, 10.96, 20.03], [0.01, 5.1, 33.52], [2.14, 3.14, 32.93], [2.14, 5.1, 31.36], [0.01, 3.14, 30.66], [2.14, 5.1, 28.36], [0.0, 3.14, 27.69], [0.01, 5.1, 26.09], [2.14, 3.14, 25.42], [0.01, 5.08, 23.08], [2.15, 3.15, 22.38], [2.14, 5.09, 20.83], [0.0, 3.13, 20.04], [0.01, 9.03, 33.52], [2.14, 7.06, 32.93], [2.14, 9.02, 31.36], [0.01, 7.06, 30.66], [2.14, 9.02, 28.36], [0.0, 7.06, 27.69], [0.01, 9.02, 26.09], [2.14, 7.06, 25.42], [0.01, 9.04, 23.15], [2.15, 7.02, 22.46], [2.15, 9.03, 21.1], [0.01, 7.11, 20.12]], "relaxed_positions_A": [[2.13, 4.37, 6.8], [4.27, 11.37, 7.48], [2.14, 3.13, 9.06], [4.28, 1.5, 9.1], [0.0, 0.02, 11.18], [2.14, 4.54, 11.26], [-0.0, 1.7, 13.09], [2.14, 2.99, 13.27], [0.0, 0.1, 15.1], [2.14, 4.32, 15.45], [2.14, 2.54, 17.21], [4.28, 1.24, 17.62], [2.13, 10.25, 6.8], [4.27, 5.49, 7.48], [2.14, 9.02, 9.06], [4.28, 7.38, 9.1], [0.0, 5.9, 11.18], [2.14, 10.42, 11.26], [4.28, 7.33, 13.31], [2.14, 8.72, 13.2], [4.28, 6.09, 15.72], [2.14, 10.28, 15.2], [2.14, 8.93, 18.91], [0.0, 8.76, 17.64], [0.0, 1.15, 33.6], [2.14, 10.96, 33.01], [2.14, 1.15, 31.44], [0.01, 10.96, 30.74], [2.14, 1.15, 28.44], [0.0, 10.96, 27.77], [0.0, 1.15, 26.17], [2.14, 10.96, 25.5], [0.0, 1.17, 23.17], [2.14, 11.0, 22.55], [2.14, 1.14, 20.96], [0.0, 10.94, 20.09], [0.0, 5.08, 33.6], [2.14, 3.11, 33.01], [2.14, 5.08, 31.44], [0.01, 3.11, 30.74], [2.14, 5.07, 28.44], [0.0, 3.11, 27.77], [0.0, 5.07, 26.17], [2.14, 3.11, 25.5], [0.0, 5.05, 23.15], [2.14, 3.11, 22.47], [2.14, 5.06, 20.88], [0.0, 3.07, 20.13], [0.0, 9.0, 33.6], [2.14, 7.04, 33.01], [2.14, 9.0, 31.44], [0.01, 7.04, 30.74], [2.14, 9.0, 28.44], [0.0, 7.04, 27.77], [0.0, 9.0, 26.17], [2.14, 7.04, 25.5], [0.0, 9.01, 23.21], [2.14, 7.0, 22.55], [2.14, 9.01, 21.14], [0.0, 7.09, 20.21]], "largest_force_eV_per_A": 0.046}, "notes_on_the_results": {"warnings": ["The joined cell has rearranged, moving an atom of Cu in Cu₂GeTe₃ by 1.4 Å, and another search could end elsewhere."]}, "run_times": ["structure search with the learned potential PET-MAD and D3 (60 atoms): 108 s on 16 vCPUs (AMD EPYC).", "r²SCAN+rVV10 relaxation of a slab in our DFT code, 2 runs (24 to 60 atoms): 50 to 168 s each on 16 vCPUs (Intel Xeon).", "r²SCAN+rVV10 single point of a slab in our DFT code, 2 runs (24 to 60 atoms): 51 to 189 s each on 16 vCPUs (Intel Xeon).", "r²SCAN+rVV10 relaxation of a slab in our DFT code (36 atoms): 94 s on 16 vCPUs (Intel Xeon).", "r²SCAN+rVV10 single point of a slab in our DFT code (36 atoms): 118 s on 16 vCPUs (Intel Xeon)."]}